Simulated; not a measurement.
{"formula": "BaAg2F8", "space_group": "I-4", "property": "electric field gradients and quadrupole couplings", "method": {"name": "r²SCAN", "program": "dft", "known_error": "In our tests on 74 crystals, 83 quadrupole couplings of various elements lay typically 10% from the measured ones, and within 25% four times in five, though small ones can be far off."}, "notes": ["The gradients are for atoms at rest. Vzz is the tensor's principal value of largest size. A coupling is the size of eQVzz/h, for the isotope's tabulated quadrupole moment Q (Stone, IAEA, INDC(NDS)-0833, 2021). A site's number counts its element's sites in the structure's order.", "The remaining notes are on the crystal's structure and ground state.", "In our tests on oxides and fluorides of Cu or Ag that is beyond divalent, the gap in r²SCAN was typically 45 to 65% narrower than HSE06's, which may itself be too wide."], "structure": {"cell": {"a": 9.769, "c": 7.175}, "sites": [["Ag", "8g", 0.1607, 0.2166, 0.6182], ["Ba", "2a", 0, 0, 0], ["Ba", "2c", 0, 0.5, 0.25], ["F", "8g", 0.0213, 0.827, 0.7011], ["F", "8g", 0.041, 0.7822, 0.2878], ["F", "8g", 0.105, 0.6065, 0.9562], ["F", "8g", 0.1577, 0.2482, 0.025]], "relaxed_in": "r²SCAN", "starting_structure": "a guess, made by putting other elements into another crystal's structure, and relaxing or resizing it with learned potentials"}, "values": {"sites": {"Ag": {"Vzz_1e21_V_per_m2": -18.5, "asymmetry": 0.08}, "Ba1": {"Vzz_1e21_V_per_m2": -6.26, "asymmetry": 0.0, "Vzz_axis": "along c", "isotope": "137Ba", "quadrupole_coupling_size_MHz": 35.7, "highest_NQR_line_MHz": 17.9}, "Ba2": {"Vzz_1e21_V_per_m2": -9.14, "asymmetry": 0.0, "Vzz_axis": "along c", "isotope": "137Ba", "quadrupole_coupling_size_MHz": 52.2, "highest_NQR_line_MHz": 26.1}, "F1": {"Vzz_1e21_V_per_m2": 21.4, "asymmetry": 0.13}, "F2": {"Vzz_1e21_V_per_m2": 19.7, "asymmetry": 0.07}, "F3": {"Vzz_1e21_V_per_m2": 22.6, "asymmetry": 0.07}, "F4": {"Vzz_1e21_V_per_m2": 20.7, "asymmetry": 0.04}}}, "ground_state": {"method": "r²SCAN", "program": "dft", "energy_above_hull_meV_per_atom": 0, "magnetic_order": "none"}, "run_times": {"this_property": ["r²SCAN single point with electric field gradients (22 atoms, 108 k-points): 36 s on 4 vCPUs (AMD EPYC)."]}}